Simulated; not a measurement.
{"formula": "Na6TiCl8", "space_group": "R-3m", "property": "magnetic ground state among collinear orders", "method": {"name": "r²SCAN+U (U = 1.4 eV on Ti)", "program": "dft", "known_error": "On oxides and halides with a U in our tests, it told rightly whether a magnet has a net moment or is an antiferromagnet in 158 of 184, missed measured ordered moments by 0.3 μB on average, and gave an order to 10 of 11 that really have none. Its competing phases and elements may have used any of our builds. Put on one zero, their energies agreed within 0.13 meV per atom in nine of ten, but about one magnetic run in fifty ended in another state."}, "notes": ["The moments are spins alone, and a site's is that within a sphere whose radius is about 0.4 of its atom's shortest bond.", "In our tests on five chlorides and bromides, the gap in r²SCAN with a U was up to 1.5 eV too narrow.", "With a U, an order of the d orbitals can distort a crystal far more than it really does."], "caution": "Some of these results are doubtful; see the notes after them.", "structure": {"cell": {"a": 7.917, "c": 19.305}, "sites": [["Na", "9d", 0.5, 0, 0.5], ["Na", "9e", 0.5, 0, 0], ["Ti", "3a", 0, 0, 0], ["Cl", "6c", 0, 0, 0.2499], ["Cl", "18h", 0.1544, 0.8456, 0.077]], "relaxed_in": "r²SCAN+U (U = 1.4 eV on Ti)", "starting_structure": "a calculated one, made by putting other elements into a structure from the Materials Project or the Crystallography Open Database and relaxing it with the learned potential PET-OMat"}, "values": {"magnetic_order": "ferromagnetic", "kind_of_order_is_decided_in_this_method": false, "net_moment_μB_per_formula_unit": 2.0, "magnetisation_T": 0.067, "site_moments_μB": {"Ti": 1.59}, "list_of_orders": [{"order": "spins opposed in 2/3 of the Ti–Ti pairs at 7.89 Å", "energy_meV_per_magnetic_atom": -0.1}, {"order": "spins opposed in 1/3 of the Ti–Ti pairs at 7.89 Å", "energy_meV_per_magnetic_atom": -0.1}, {"order": "spins opposed in all of the Ti–Ti pairs at 7.89 Å", "energy_meV_per_magnetic_atom": 0.0}, {"order": "parallel spins", "energy_meV_per_magnetic_atom": 0}]}, "ground_state": {"method": "r²SCAN+U", "program": "dft", "energy_above_hull_meV_per_atom": 0}, "notes_on_the_results": {"notes": ["By their coarse meshes of k-points, the list's energies can be several meV off.", "The crystal's structure is within 0.1 Å of space group Fm-3m.", "The crystal's relaxation began in space group Fm-3m with 15 atoms in the primitive cell, and didn't keep that symmetry.", "The magnetic order is undecided, since the lowest states are too close to rank with confidence. One of them has opposed spins and no net moment, and the values are for another. The spins lie 7.9 Å or more apart and hardly couple, so they would be paramagnetic at all but the lowest temperatures.", "No state is clearly lower than this one, of those found from five collinear starts. The list's distances and energies, per Ti, are from rougher runs with fewer k-points, on the structure relaxed from parallel spins. With the full k-points, and relaxed only where that promised a gain, the best other state lies 0.1 meV per Ti lower. That is so slight that parallel spins are shown by convention. The gap depends on the order: in r²SCAN+U and on the same k-points, another state, with opposed spins and no net moment, has a gap that is 0.07 eV wider. The list leaves out the state without moments, which lies at +1824.", "The electrons with a U may settle in several states, and this is the lowest that a search found in this cell. The orbitals with a U have less symmetry than the starting structure, and the atoms were free to follow. A run that starts from free atoms' orbitals, with high parallel spins, ends instead in a metal. That lies 48 meV per atom above the lowest state that a search of the orbitals finds, with both on a starting guess that a learned potential had relaxed and DFT hadn't."]}}